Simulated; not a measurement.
{"formula": "Ca3Pd3Cu", "space_group": "Cmcm", "property": "electric field gradients and quadrupole couplings", "method": {"name": "r²SCAN", "program": "our DFT code", "known_error": "In our tests on 74 crystals, 83 quadrupole couplings of various elements lay typically 10% from the measured ones, and within 25% four times in five, though small ones can be far off."}, "notes": ["The gradients are for atoms at rest. Vzz is the tensor's principal value of largest size. A coupling is the size of eQVzz/h, for the isotope's tabulated quadrupole moment Q (Stone, IAEA, INDC(NDS)-0833, 2021). A site's number counts its element's sites in the structure's order."], "caution": "Some of these results are doubtful; see the notes after them.", "structure": {"cell": {"a": 4.185, "b": 10.375, "c": 13.857}, "sites": [["Ca", "4c", 0, 0.0109, 0.25], ["Ca", "8f", 0, 0.2912, 0.1016], ["Pd", "4c", 0, 0.7206, 0.25], ["Pd", "8f", 0, 0.4226, 0.5861], ["Cu", "4a", 0, 0, 0]], "relaxed_in": "r²SCAN", "starting_structure": "a calculated one from the Alexandria database"}, "values": {"sites": {"Ca1": {"Vzz_1e21_V_per_m2": null}, "Ca2": {"Vzz_1e21_V_per_m2": 2.4, "asymmetry": 0.77, "isotope": "43Ca", "quadrupole_coupling_size_MHz": 2.36, "highest_NQR_line_MHz": 0.474}, "Pd1": {"Vzz_1e21_V_per_m2": -10.2, "asymmetry": 0.54, "isotope": "105Pd", "quadrupole_coupling_size_MHz": 162, "highest_NQR_line_MHz": 46.3}, "Pd2": {"Vzz_1e21_V_per_m2": 10.9, "asymmetry": 0.82, "isotope": "105Pd", "quadrupole_coupling_size_MHz": 174, "highest_NQR_line_MHz": 47.4}, "Cu": {"Vzz_1e21_V_per_m2": 4.96, "asymmetry": 0.63, "Vzz_axis": "at 90° to its shortest bond (to Pd)", "isotope": "63Cu", "quadrupole_coupling_size_MHz": 26.4, "highest_NQR_line_MHz": 14.0}}}, "ground_state": {"method": "r²SCAN", "program": "our DFT code", "energy_above_hull_meV_per_atom": 11, "magnetic_order": "none"}, "notes_on_the_results": {"notes": ["In 10²¹ V/m², Vzz comes out as −0.12 (asymmetry 0.85) at Ca1. That isn't given as a value, since it changes much with the k-points.", "By Löwdin's projections, Cu's d orbitals hold 9.78 electrons, and dxy + dx²−y² − (dxz + dyz)/2 − dz² is −0.03, with z along the axis of Vzz. These counts move charge from anions to cations, so they compare only between sites with like neighbours, and to about 0.03 electron. A positive imbalance makes Vzz more positive, but uneven p orbitals, which aren't counted, often outweigh it.", "The gradient at Pd1 and Pd2 is what is left of large parts that cancel. In our repeats of gradients over 0.3 × 10²¹ V/m² that passed our other checks, our DFT code's and VASP's sizes differed by over a quarter at 3 of 36 sites of Pd and 12 of 55 of Pt.", "At Ca2, Pd1 and Pd2, a coarser mesh of k-points may change the gradient by up to a quarter, or by 0.04 × 10²¹ V/m² where it is small.", "Where the asymmetry is near 1, Vzz's sign and axis say little."]}, "run_times": {"this_property": ["Our DFT code, r²SCAN single point with electric field gradients, 2 runs (14 atoms): 19 s (288 k-points) and 77 s (648 k-points) on 16 vCPUs (Intel Xeon).", "Our DFT code, r²SCAN single point (14 atoms, 288 k-points): 42 s on 16 vCPUs (Intel Xeon).", "Together these used 37 vCPU-minutes."]}}